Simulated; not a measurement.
{"formula": "Rb2(O2)(OH)", "space_group": "Fmmm", "property": "band gap", "method": {"name": "HSE06, without phonons or spin–orbit coupling", "program": "dft", "known_error": "We have no test on such magnets, and in our tests on 44 magnetic insulators of 3d metals HSE06 missed the measured gap by 0.7 eV on average."}, "notes": ["Coordinates of k are in the reciprocal axes of the conventional cell.", "The remaining notes are on the crystal's structure and ground state.", "r²SCAN can choose the wrong magnetic order, or give one to a crystal that really has none."], "caution": "The crystal's structure or ground state is in some doubt; see the notes after the results.", "values": {"band_gap_eV": 2.53, "gap_type": "indirect", "valence_top_at": "zone-boundary point k = (1, 0, 0)", "conduction_bottom_at": "Γ", "least_direct_gap_eV": 2.72, "least_direct_gap_at": "zone-boundary point k = (1, 0, 0)", "sizes_of_the_largest_moments_within_atomic_spheres_μB": {"O": 0.31}}, "structure": {"cell": {"a": 7.666, "b": 9.01, "c": 11.924}, "sites": [["Rb", "8f", 0.25, 0.25, 0.25], ["Rb", "8g", 0.2116, 0, 0], ["O", "8i", 0, 0, 0.1973], ["O", "16m", 0, 0.1944, 0.4439], ["H", "8i", 0, 0, 0.2781]], "relaxed_in": "r²SCAN", "starting_structure": "a calculated one from the Alexandria database"}, "ground_state": {"method": "r²SCAN", "program": "dft", "energy_above_hull_meV_per_atom": 28, "band_gap_eV": 0.78, "magnetic_order": "antiferromagnetic"}, "notes_on_the_results": {"notes": ["The remaining notes are on the crystal's structure and ground state.", "The crystal's relaxation moved far from the starting structure."]}, "run_times": {"this_property": ["HSE06 single point with band energies (12 atoms, 45 k-points, bands at 6 k-points, spin-polarised): 38 s on 16 vCPUs (Intel Xeon)."]}}